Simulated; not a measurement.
{"formula": "Ba3Gd4O9", "space_group": "R32", "property": "magnetic ground state among collinear orders", "method": {"name": "r²SCAN", "program": "dft", "known_error": "On compounds whose moments are Gd's in our tests, it told rightly whether a magnet has a net moment or is an antiferromagnet in 74 of 88, and gave a net moment to 14 of the 68 antiferromagnets. Its competing phases and elements may have used one too. Put on one zero, their energies agreed within 0.13 meV per atom in nine of ten, but about one magnetic run in fifty ended in another state."}, "notes": ["The moments are spins alone, and a site's is that within a sphere whose radius is about 0.4 of its atom's shortest bond.", "A label such as Gd1 counts that element's sites, in the structure's order.", "The gap in r²SCAN is typically 20 to 30% too narrow, by our tests."], "caution": "Some of these results are doubtful; see the notes after them.", "values": {"magnetic_order": "antiferromagnetic", "kind_of_order_is_decided_in_this_method": false, "net_moment_μB_per_formula_unit": 0.0, "site_moments_μB": {"Gd1": [6.83, -6.83], "Gd2": [6.83, -6.83]}, "list_of_orders": [{"order": "the ground state's order (spins opposed in all of the Gd1–Gd2 pairs at 3.26 Å, all of the Gd1–Gd1 pairs at 3.60 Å, all of the Gd2–Gd2 pairs at 4.44 Å and none of the Gd1–Gd2 pairs at 4.46 Å)", "energy_meV_per_magnetic_atom": -1.6}, {"order": "spins opposed in none of the Gd1–Gd2 pairs at 3.26 Å, all of the Gd1–Gd1 pairs at 3.60 Å, all of the Gd2–Gd2 pairs at 4.44 Å and all of the Gd1–Gd2 pairs at 4.46 Å", "energy_meV_per_magnetic_atom": -1.5}, {"order": "spins opposed in all of the Gd1–Gd2 pairs at 3.26 Å, 2/3 of the Gd1–Gd1 pairs at 3.60 Å, 2/3 of the Gd2–Gd2 pairs at 4.44 Å and 1/3 of the Gd1–Gd2 pairs at 4.46 Å", "energy_meV_per_magnetic_atom": -1.4}, {"order": "parallel spins", "energy_meV_per_magnetic_atom": 0}]}, "structure": {"cell": {"a": 6.166, "c": 25.814}, "sites": [["Ba", "3a", 0, 0, 0], ["Ba", "6c", 0, 0, 0.4163], ["Gd", "6c", 0, 0, 0.1557], ["Gd", "6c", 0, 0, 0.2818], ["O", "9d", 0.4266, 0, 0], ["O", "18f", 0.0134, 0.5805, 0.4438]], "relaxed_in": "r²SCAN", "starting_structure": "a calculated one, made by putting other elements into a structure from the Materials Project or the Crystallography Open Database and relaxing it with the learned potential PET-OMat"}, "ground_state": {"method": "r²SCAN", "program": "dft", "energy_above_hull_meV_per_atom": 33}, "notes_on_the_results": {"notes": ["By their coarse meshes of k-points, the list's energies can be several meV off.", "The magnetic order is undecided, since the lowest states are too close to rank with confidence. One of them has a net moment of 14.0 μB per formula unit, and the values are for another. Spins are opposed in all of the Gd1–Gd2 pairs at 3.26 Å and in all of the Gd1–Gd1 pairs at 3.60 Å. The pairs that O bridges at over 140° are Gd–O–Gd at 4.44 Å (157°), all opposed; and Gd–O–Gd at 4.46 Å (155°), all parallel.", "This is the lowest state found from 18 collinear starts. The list's distances and energies, per Gd, are from rougher runs with fewer k-points, on the structure relaxed from parallel spins. With the full k-points, and relaxed only where that promised a gain, this state lies 1.6 meV per Gd below parallel spins. Relaxing this order promised next to no gain, so its structure is the one to which the parallel start relaxed. The gap depends on the order: in r²SCAN and on the same k-points, another state, with a net moment of 14.0 μB per formula unit, has a gap that is 0.19 eV narrower. In the rougher runs, an opposed order at −1.6 meV per Gd has a gap in r²SCAN that is 0.36 eV wider than parallel spins'. The list leaves out further states, from −1.4 up."]}}